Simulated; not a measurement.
{"formula": "Sr8PdAu2", "space_group": "C2/m", "property": "relaxed structure and formation energy", "method": {"name": "r²SCAN", "program": "dft", "known_error": "On alloys and other crystals with few anions or none in our tests, it missed measured formation enthalpies by 0.05 eV per atom and volumes by 1.5% on average. Its competing phases and elements may have used any of our builds. Put on one zero, their energies agreed within 0.13 meV per atom in nine of ten, but about one magnetic run in fifty ended in another state."}, "notes": ["A learned potential took the relaxation's first steps, and DFT finished it. No distortion of lower symmetry was looked for, except any that an order of spins or orbitals brings, so the crystal may be unstable against one.", "The values with spin–orbit coupling rest on a further run, with no atom moved. All the others leave it out.", "The hull is built from a list of measured and predicted phases of these elements, in the same method. Most of those were relaxed by a learned potential and then loosely by DFT, which in a few left the potential's cell as it was.", "In our tests the cohesive energies of 22 transition metals missed by 0.4 eV per atom on average, and a compound carries its elements' errors in proportion.", "The states at the Fermi level are averaged over about 0.1 eV.", "A label such as Sr1 counts that element's sites, in the structure's order.", "The formation energy is relative to fcc Sr (ferromagnetic in r²SCAN, unlike the real metal; the moments lower that metal by about 8 meV per Sr atom), fcc Pd (ferromagnetic in r²SCAN, unlike the real metal; the moments lower that metal by about 10 meV per Pd atom) and fcc Au.", "Our list of phases has no other structure of this formula, so none was compared."], "values": {"formation_energy_eV_per_atom": -0.437, "energy_above_hull_meV_per_atom": 21, "cohesive_energy_eV_per_atom": 2.74, "band_gap_eV": 0.0, "states_at_fermi_level_per_eV_per_atom": 0.65, "unenhanced_sommerfeld_coefficient_mJ_per_K2_per_mol_of_atoms": 1.53, "density_g_per_cm3": 4.29, "volume_Å3_per_atom": 42.24, "magnetic_order": "none", "formation_energy_with_spin_orbit_eV_per_atom": -0.439, "band_gap_with_spin_orbit_eV": 0.0, "states_at_fermi_level_with_spin_orbit_per_eV_per_atom": 0.64, "dimensions_of_bonding": 3, "is_polar": false, "nearest_neighbours_Å": {"Sr–Pd": 2.98, "Sr–Au": 3.16}, "neighbours": {"Sr1": "1 Pd at 2.98 Å and 1 Au at 3.19 Å (Pd–Sr–Au 169°)", "Sr2": "2 Au at 3.16 and 3.44 Å (108° apart) and 1 Sr at 3.91 Å", "Sr3": "1 Pd at 3.02 Å and 2 Au at 3.16 and 3.32 Å", "Pd": "6 Sr (2 at 2.98 and 4 at 3.02 Å) [octahedron, angles 82 to 98°]", "Au": "7 Sr at 3.16 to 3.44 Å"}, "lowest_mixture_of_other_formulas": [{"formula": "Sr7Au3", "space_group": "Pnma", "share_of_atoms": 0.606, "formation_energy_eV_per_atom": -0.539, "structure_is_by_analogy": true}, {"formula": "Sr4Pd", "space_group": "I4/mmm", "share_of_atoms": 0.273, "formation_energy_eV_per_atom": -0.294, "structure_is_from": "OQMD"}, {"formula": "Sr7Pd3", "space_group": "Pnma", "share_of_atoms": 0.121, "formation_energy_eV_per_atom": -0.425, "structure_is_by_analogy": true}], "energy_above_that_mixture_meV_per_atom": 21}, "structure": {"cell": {"a": 13.513, "b": 9.655, "c": 7.477, "beta": 107.71}, "sites": [["Sr", "4i", 0.135, 0, 0.7497], ["Sr", "4i", 0.4219, 0, 0.2332], ["Sr", "8j", 0.1457, 0.2058, 0.253], ["Pd", "2a", 0, 0, 0], ["Au", "4i", 0.3139, 0, 0.5527]], "relaxed_in": "r²SCAN", "before_relaxation": {"source": "a calculated one from the Alexandria database", "space_group": "C2/m", "cell": {"a": 13.545, "b": 9.729, "c": 7.445, "beta": 107.86}, "sites": [["Sr", "4i", 0.1335, 0, 0.7449], ["Sr", "4i", 0.421, 0, 0.227], ["Sr", "8j", 0.1469, 0.2056, 0.2494], ["Pd", "2a", 0, 0, 0], ["Au", "4i", 0.3159, 0, 0.5539]]}}, "notes_on_the_results": {"notes": ["The Sr₇Au₃ in the mixture lies 2 meV per atom below a measured form, which is in space group P6_3mc (COD 1510514).", "The relaxed crystal is itself among the listed phases, one from Alexandria.", "The relaxation ended with a net 0.08 μB in its cell of 11 atoms, which counts as only a trace, so the final run had no spin."]}, "run_times": {"relaxation_and_ground_state": ["The learned potential PET-MAD, first guess at the structure, which DFT may not use (11 atoms): 16 s on 4 vCPUs (AMD EPYC).", "r²SCAN single point, 2 runs (11 atoms): 15 s (75 k-points, light settings) and 45 s (24 k-points, spin-polarised) on 4 vCPUs (AMD EPYC).", "r²SCAN single point (11 atoms, 75 k-points, spin-polarised, light settings): 14 s on 16 vCPUs (AMD EPYC).", "r²SCAN relaxation, 2 runs (11 atoms): 21 s (196 k-points, 3 steps) and 94 s (105 k-points, spin-polarised, 5 steps) on 16 vCPUs (AMD EPYC).", "r²SCAN single point with band energies (11 atoms, 105 k-points, bands at 151 k-points): 25 s on 16 vCPUs (AMD EPYC).", "r²SCAN single point with density of states (11 atoms, 45 k-points, 360-point k-mesh for the density of states): 10 s on 16 vCPUs (AMD EPYC).", "r²SCAN+SOC single point with density of states (11 atoms, 45 k-points, 360-point k-mesh for the density of states): 58 s on 16 vCPUs (AMD EPYC).", "Together these used 64 vCPU-minutes."]}}